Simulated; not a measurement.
{"formula": "ScHf3Ir12", "space_group": "P4/mmm", "property": "electric field gradients and quadrupole couplings", "method": {"name": "r²SCAN", "program": "dft", "known_error": "These runs use's own PAW data, which differ from the ground state's."}, "notes": ["The gradients are for atoms at rest. Vzz is the tensor's principal value of largest size. A coupling is the size of eQVzz/h, for the isotope's tabulated quadrupole moment Q (Stone, IAEA, INDC(NDS)-0833, 2021). A site's number counts its element's sites in the structure's order.", "Spin–orbit coupling is left out, which can move the gradients at and beside Hf and Ir. In our tests it moved some heavy elements' by next to nothing, and Bi's in Bi₂Se₃ by over half."], "caution": "Some of these results are doubtful; see the notes after them.", "structure": {"cell": {"a": 3.938, "c": 15.735}, "sites": [["Sc", "1a", 0, 0, 0], ["Hf", "1b", 0, 0, 0.5], ["Hf", "2g", 0, 0, 0.2491], ["Ir", "1c", 0.5, 0.5, 0], ["Ir", "1d", 0.5, 0.5, 0.5], ["Ir", "2h", 0.5, 0.5, 0.2495], ["Ir", "4i", 0, 0.5, 0.1246], ["Ir", "4i", 0, 0.5, 0.3747]], "relaxed_in": "r²SCAN", "starting_structure": "a guess, made by putting other elements into another crystal's structure, and relaxing or resizing it with learned potentials"}, "values": {"sites": {"Sc": {"Vzz_1e21_V_per_m2": 0.23, "asymmetry": 0.0, "isotope": "45Sc", "quadrupole_coupling_size_MHz": 1.24, "highest_NQR_line_MHz": 0.267}, "Hf1": {"Vzz_1e21_V_per_m2": null}, "Hf2": {"Vzz_1e21_V_per_m2": null}, "Ir1": {"Vzz_1e21_V_per_m2": -5.13, "asymmetry": 0.0, "Vzz_axis": "along c", "isotope": "191Ir", "quadrupole_coupling_size_MHz": 101, "highest_NQR_line_MHz": 50.6}, "Ir2": {"Vzz_1e21_V_per_m2": -2.72, "asymmetry": 0.0, "Vzz_axis": "along c", "isotope": "191Ir", "quadrupole_coupling_size_MHz": 53.6, "highest_NQR_line_MHz": 26.8}, "Ir3": {"Vzz_1e21_V_per_m2": -3.09, "asymmetry": 0.0, "Vzz_axis": "along c", "isotope": "191Ir", "quadrupole_coupling_size_MHz": 60.9, "highest_NQR_line_MHz": 30.5}, "Ir4": {"Vzz_1e21_V_per_m2": -5.08, "asymmetry": 0.15, "Vzz_axis": "at right angles to c", "isotope": "191Ir", "quadrupole_coupling_size_MHz": 100, "highest_NQR_line_MHz": 50.3}, "Ir5": {"Vzz_1e21_V_per_m2": -3.0, "asymmetry": 0.01, "Vzz_axis": "at right angles to c", "isotope": "191Ir", "quadrupole_coupling_size_MHz": 59.2, "highest_NQR_line_MHz": 29.6}}}, "ground_state": {"method": "r²SCAN", "program": "dft", "energy_above_hull_meV_per_atom": 6, "magnetic_order": "none"}, "notes_on_the_results": {"notes": ["In 10²¹ V/m², Vzz comes out as +0.18 (asymmetry 0.00) at Hf1 and −0.5 (asymmetry 0.00) at Hf2. That isn't given as a value, since it changes much with the k-points.", "At Ir1, a coarser mesh of k-points changes the gradient by 8%.", "At Ir2, a coarser mesh of k-points changes the gradient by 17%.", "At Ir3, a coarser mesh of k-points changes the gradient by 9%.", "At Ir4, a coarser mesh of k-points changes the gradient by 10%.", "At Ir5, a coarser mesh of k-points changes the gradient by 14%.", "By Löwdin's projections in the DFT code, Ir1's d orbitals hold 7.95 electrons, and dxy + dx²−y² − (dxz + dyz)/2 − dz² is +0.16, with z along the axis of Vzz; Ir3's d orbitals hold 7.92 electrons, and dxy + dx²−y² − (dxz + dyz)/2 − dz² is +0.09, with z along the axis of Vzz; Ir4's d orbitals hold 7.94 electrons, and dxy + dx²−y² − (dxz + dyz)/2 − dz² is +0.12, with z along the axis of Vzz. These counts move charge from anions to cations, so they compare only between sites with like neighbours, and to about 0.03 electron. A positive imbalance makes Vzz more positive, but uneven p orbitals, which aren't counted, often outweigh it.", "The gradient at Ir1, Ir2, Ir3, Ir4 and Ir5 is less sure than the known error says.", "At Sc, a coarser mesh of k-points may change the gradient by up to a quarter, or by 0.04 × 10²¹ V/m² where it is small."]}, "run_times": {"this_property": ["r²SCAN single point with electric field gradients (16 atoms, 768 k-points): 64 s on 4 vCPUs (Intel Xeon).", "r²SCAN single point with electric field gradients on a coarser k-mesh as a check (16 atoms, 392 k-points): 3.2 min on 4 vCPUs (Intel Xeon).", "r²SCAN single point (16 atoms, 864 k-points): 53 s on 16 vCPUs (Intel Xeon).", "Together these used 31 vCPU-minutes."]}}